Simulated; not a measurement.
{"formula": "V2Si4O11", "space_group": "P-1", "property": "band gap and magnetic moments under pressure", "method": {"name": "r²SCAN+U (U = 1 eV on V), from cells of slightly less and more volume with the shape and atoms relaxed, at 0 K", "program": "dft", "known_error": "In our tests of r²SCAN on nine mostly stiff crystals without moments, the gap's dE/d ln V was on average 1.0 eV from the measured one and its dE/dP 7 meV per GPa, though a soft crystal's error per GPa can be many times that, and those tests say nothing of a magnet's slopes."}, "notes": ["The remaining notes are on the crystal's structure and ground state.", "In our tests on oxides, the gap in r²SCAN with a U missed measured ones by 0.5 eV on average, and was about as often too wide as too narrow.", "r²SCAN+U can choose the wrong magnetic order, or give one to a crystal that really has none."], "caution": "Some of these results are doubtful; see the notes after them.", "structure": {"cell": {"a": 6.898, "b": 7.203, "c": 8.527, "alpha": 100.02, "beta": 102.67, "gamma": 102.69}, "sites": [["V", "2i", 0.136, 0.3758, 0.1141], ["V", "2i", 0.3656, 0.6223, 0.8873], ["Si", "2i", 0.01, 0.2116, 0.7246], ["Si", "2i", 0.2789, 0.6205, 0.4801], ["Si", "2i", 0.2723, 0.9832, 0.1073], ["Si", "2i", 0.4494, 0.2242, 0.7124], ["O", "2i", 0.073, 0.4147, 0.8741], ["O", "2i", 0.1398, 0.7713, 0.4405], ["O", "2i", 0.0883, 0.9652, 0.1978], ["O", "2i", 0.1959, 0.7972, 0.9474], ["O", "2i", 0.1736, 0.4215, 0.3369], ["O", "2i", 0.2071, 0.1626, 0.6811], ["O", "2i", 0.3003, 0.5878, 0.662], ["O", "2i", 0.3222, 0.2017, 0.0734], ["O", "2i", 0.4406, 0.581, 0.1299], ["O", "2i", 0.4999, 0.728, 0.453], ["O", "2i", 0.4732, 0.9565, 0.2311]], "relaxed_in": "r²SCAN+U (U = 1 eV on V)", "starting_structure": "a calculated one from the Alexandria database"}, "values": {"gap_slope_with_pressure_meV_per_GPa": 5.5, "gap_slope_with_log_volume_eV": -0.48, "least_direct_gap_slope_with_log_volume_eV": -0.53, "log_moment_slope_with_log_volume": 0.12, "hydrostatic_bulk_modulus_GPa": 86.9}, "ground_state": {"method": "r²SCAN+U", "program": "dft", "energy_above_hull_meV_per_atom": 89, "band_gap_eV": 1.72, "magnetic_order": "antiferromagnetic", "kind_of_order_is_decided_in_this_method": false}, "notes_on_the_results": {"notes": ["With 2% less and more volume (steps of 0.02 in ln V), and the shape and atoms relaxed, in the same magnetic order, the pressure changes by +1.84 and −1.64 GPa, which is a bulk modulus of 86.9 GPa. Each 1% of volume changes a by 0.26%, b by 0.42% and c by 0.19%, and the angles too.", "The r²SCAN+U gap changes by +8 meV when squeezed and by −12 meV when stretched, so dE/d ln V is −0.48 eV and dE/dP is 5.5 meV per GPa.", "The least direct gap changes by +8 meV when squeezed and by −13 meV when stretched, so its dE/d ln V is −0.53 eV and its dE/dP is 6.1 meV per GPa. The two sides differ, so that slope is rough.", "The integral of the spin density's size, which is 0.25 μB per atom, changes by −0.23% when squeezed and by +0.23% when stretched, so d ln m/d ln V is 0.12.", "A slope of under 1 eV in the volume is within the method's error, so even its sign is unsure.", "The remaining notes are on the crystal's structure and ground state.", "The magnetic order is undecided, since the lowest states are too close to rank with confidence.", "The gap depends on the order: in r²SCAN+U and on the same k-points, another state, with a net moment of 4.0 μB per formula unit, has a gap that is 0.16 eV narrower."]}, "run_times": {"this_property": ["r²SCAN+U relaxation in a fixed cell, 11 runs (34 atoms, 120 k-points, spin-polarised): from 2.6 min (2 steps) to 8.2 min (7 steps) on 16 vCPUs (AMD EPYC), summing to 66 min.", "r²SCAN+U single point with band energies, 3 runs (34 atoms, 120 k-points, spin-polarised): from 74 s (bands at 51 k-points) to 4.1 min (bands at 79 k-points) on 16 vCPUs (AMD EPYC), summing to 7.4 min.", "Together these used 19 vCPU-hours."]}}